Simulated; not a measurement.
{"step": "PO* → O* + P*", "face": "Ru(0001)", "about": "Part of a network of reactions for the thermal atomic layer deposition of Ru on itself. The slab was cut from the crystal at rev-vdW-DF2's lattice (a = 2.711, c = 4.276 Å), and is 6.4 Å thick, with its lowest 50% of atoms held. In rev-vdW-DF2's tests of this slab with Cl, CO and an adatom, a finer k-mesh than the energies' moved an energy of adsorption by up to 0.01 eV (0.5%), a wider cell (where the site was the same) by 0.01 eV (0.6%), and more held layers by 0.07 eV (3.3%), where the percentages are of those energies' mean size.", "method": "Plane-wave PAW DFT in our DFT code. rev-vdW-DF2 made the structures and vibrations, from starts that learned potentials proposed, and r²SCAN+rVV10, optB88-vdW and RPBE are single points on those structures. optB88-vdW is close kin to rev-vdW-DF2, so their agreement shows little, and RPBE has no dispersion, so it binds large fragments too weakly. A star marks what is adsorbed. Each fragment is alone in its cell on a clean face, where a film that grows is crowded and rough. Energies are electronic, with no zero-point energy unless they say so. The slab is Ru64, with its lowest 32 atoms held, in a cell of 1.02 nm² by 22.5 Å, with a dipole correction. Its k-mesh is 2×2 shifted for structures and 3×3 shifted for energies, which are extrapolated from a Gaussian smearing of 0.2 eV. Each energy had a search for lower electronic states. rev-vdW-DF2's also tested for a magnet, and the other methods have spin only where it found one. Wavenumbers are with the slab held still, so by the reduced mass the stretch of a bond to one of its atoms is too low, by up to about half where that atom is much the lighter. Reactants and products are each at their lowest found, and apart, from runs that aren't among those timed here. Atoms count as bonded within 1.22 times the sum of their covalent radii plus 0.1 Å, and hollows of different stacking aren't told apart.", "search": "The learned potential PET-MAD began 18 scans and 40 guesses with the bonds half made, and refined the lowest, which it also tried at 24 other places. Another learned potential climbed from 32 copies of the lowest tops. DFT tried 3 of the lowest paths, and a lower one may exist. Moves between sites and conformers are taken to be faster than the step. One calculator jumped between all these structures, which is the likely cause of any warning on its trajectory's energy.", "known_errors": ["Against 15 barriers of small molecules on Ru, Rh, Ir and NiAl, derived from measurements (three are those of functionals that match molecular beams, one of them RPBE), the mean absolute error was 0.41 eV (46% of the mean size) in rev-vdW-DF2, 0.50 (55%) in r²SCAN+rVV10, 0.35 (39%) in optB88-vdW and 0.16 (18%) in RPBE. On average rev-vdW-DF2 put the 7 from the gas 0.56 eV (77%) too low, the 5 splittings on the surface 0.29 eV (31%) too low and the 3 recombinations 0.28 eV (22%) too high. In rev-vdW-DF2, 29 differences between them of over 0.2 eV (0.87 on average) were 58% off, and 86% had the right sign. So rev-vdW-DF2 missed our pass mark (0.2 eV and 25%, with differences under 50% off and 85% right in sign). RPBE met it. Trends between faces are barely tested. No measured case had a halogen, a precursor or a large ligand, or was on Mo or a silicide.", "No measured case had B, Si, P, a bare cluster or a C–C scission, and the error in an energy of formation grows with each atom.", "A random 162 steps were searched again on PET-MAD alone, about three times as hard and from another seed. In rev-vdW-DF2 its top was over 0.1 eV lower (about 14% of a typical barrier) in 24, and that much higher in 11. Only 10 of the lower ones were converged saddles that lead to the products, and those were at most 0.5 eV lower.", "As a test of the program alone, VASP made r²SCAN+rVV10 single points on the same structures for 1099 steps of smaller fragments without spin. Its barriers differed from our DFT code's by a mean 0.004 eV (0.6% of their mean size), and by at most 0.03."], "outcome": "The top is a saddle that was converged on DFT's forces, with a negative curvature along its mode. DFT relaxations from its two sides gave the structures before and after it. Those could stop at 0.05 eV/Å, so either may be a shelf and no true minimum.", "top_above_the_reactants_eV": {"rev-vdW-DF2": 0.75, "r²SCAN+rVV10": 0.88, "optB88-vdW": 0.77, "RPBE": 1.05, "range": "0.30 eV, 35% of their mean size (0.13 eV without RPBE)"}, "reaction_energy_eV": {"rev-vdW-DF2": -0.83, "r²SCAN+rVV10": -0.94, "optB88-vdW": -0.81, "RPBE": -0.45, "range": "0.49 eV, 65% of their mean size (0.13 eV without RPBE)", "signs": "agree"}, "rates": {"about": "By transition-state theory, at kT/h over the highest in free energy of the top and the two sides, with no tunnelling, diffusion or count of equivalent paths. Where two fragments meet, a constant is per site, and is to be multiplied by both coverages. The adsorbate's atoms vibrate harmonically on a rigid slab, with imaginary modes and those under 50 cm⁻¹ raised to that, which understates the entropy of what is loosely bound.", "°C": [200, 300, 400], "forward": {"rev-vdW-DF2_zero_point_change_to_the_top_eV": -0.04, "rev-vdW-DF2_prefactor_over_the_top_at_300_°C_per_s": "2.7e+12", "log10_rate_constant_per_s": {"rev-vdW-DF2": [4.8, 6.2, 7.1], "r²SCAN+rVV10": [3.5, 5.1, 6.2], "optB88-vdW": [4.7, 6.1, 7.0], "RPBE": [1.7, 3.6, 4.9], "range": [3.1, 2.6, 2.2], "range_without_RPBE": [1.3, 1.1, 0.9]}}, "backward": {"rev-vdW-DF2_zero_point_change_to_the_top_eV": -0.04, "rev-vdW-DF2_prefactor_over_the_top_at_300_°C_per_s": "1.5e+13", "log10_rate_constant_per_s": {"rev-vdW-DF2": [-3.3, -0.4, 1.7], "r²SCAN+rVV10": [-5.9, -2.5, -0.1], "optB88-vdW": [-3.3, -0.3, 1.7], "RPBE": [-2.5, 0.3, 2.3], "range": [3.4, 2.8, 2.4], "range_without_RPBE": [2.6, 2.2, 1.8]}}}, "in_rev-vdW-DF2": {"apart": {"PO*": "P to 3 Ru", "O*": "O to 3 Ru", "P*": "P to 3 Ru"}, "along_the_path": {"before": {"eV_against_the_top_on_the_structures_mesh": -0.51, "parting_O1–P2_Å": 1.58, "bonded": "O to 1 Ru; P to 3 Ru"}, "top": {"eV_against_the_top_on_the_structures_mesh": 0.0, "parting_O1–P2_Å": 2.0, "bonded": "O to 2 Ru; P to 3 Ru"}, "after": {"eV_against_the_top_on_the_structures_mesh": -1.24, "parting_O1–P2_Å": 3.07, "bonded": "O to 3 Ru; P to 3 Ru"}}, "at_the_top": {"bonds_to_the_slab_Å": {"O1–Ru(s)": [2.07, 2.08], "P2–Ru(s)": [2.28, 2.35, 2.52]}, "own_bonds_Å": {"O1–P2": 2.0}, "bader_charge_e": -0.65, "bader_charges_e": {"O1": -0.89, "P2": 0.24}, "work_function_eV": {"clean": 5.3, "with_it": 5.39}, "d_band_centre_of_the_bonded_atoms_when_clean_eV": -1.46, "largest_move_of_a_slab_atom_Å": 0.12, "wavenumbers_cm-1": "318i 131 232 266 332 472", "structure_Å": "O1 0.00 0.00 1.62; P2 1.99 -0.03 1.74; Ru(s) 0.78 -1.06 0.02; Ru(s) -0.47 1.32 0.09; Ru(s) 3.60 -1.02 0.08; Ru(s) 2.23 1.46 0.03"}}, "run_times": ["a search for a fragment's poses with the learned potential PET-MAD (66 atoms): 125 s on 16 vCPUs (AMD EPYC).", "a search for a step's saddles with the learned potential PET-MAD (66 atoms): 297 s on 16 vCPUs (AMD EPYC).", "rev-vdW-DF2 search for a saddle and its ends in our DFT code, with the learned potential PET-MAD choosing the steps, 2 runs (66 atoms): 509 to 640 s each on 16 vCPUs (AMD EPYC).", "rev-vdW-DF2 relaxation of a slab in our DFT code (64 atoms): 29 s on 16 vCPUs (AMD EPYC).", "rev-vdW-DF2 single point on a slab in our DFT code, with a search for lower electronic states, 3 runs (64 to 66 atoms): 16 to 310 s each on 16 vCPUs (AMD EPYC).", "r²SCAN+rVV10 single point on a slab in our DFT code, with a search for lower electronic states, 2 runs (64 to 66 atoms): 130 to 162 s each on 16 vCPUs (AMD EPYC).", "optB88-vdW single point on a slab in our DFT code, with a search for lower electronic states, 2 runs (64 to 66 atoms): 32 to 53 s each on 16 vCPUs (AMD EPYC).", "RPBE single point on a slab in our DFT code, with a search for lower electronic states, 2 runs (64 to 66 atoms): 24 to 53 s each on 16 vCPUs (AMD EPYC).", "searches for saddles and their ends with a learned potential, and not DFT (66 atoms): 11 s on one shared H100.", "rev-vdW-DF2 force constants of an adsorbate by finite differences in our DFT code (66 atoms): 213 s on 16 vCPUs (AMD EPYC)."]}